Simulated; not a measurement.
{"formula": "Ti2GeC", "space_group": "P6_3/mmc", "property": "sound speeds, the Debye temperature, and rough estimates of the thermal conductivity", "method": {"name": "Christoffel's equation for sound, starting from the crystal as relaxed in revTPSS", "program": "VASP 6.6.1", "run_in": "revTPSS", "by_quantity": ["Debye temperature, longitudinal speed of sound, transverse speed of sound: revTPSS, from the elastic constants"], "in_general": "The elastic constants, from strained cells in the ground state's own method, give the speeds and the Debye temperature. Cahill's model gives the conductivity of a glass, and Slack's formula a rough one for the crystal, with no scattering calculated and the anharmonicity guessed from Poisson's ratio. In our test on 51 measured crystals, with r²SCAN's elastic constants, Slack's was typically off by a factor of 2.6, either way. The ground state's own program gives the stresses. Our own scripts fit the elastic constants to them, and apply the published formulas."}, "values": {"longitudinal_sound_speed_of_a_polycrystal_in_km/s": 7.54, "shear_sound_speed_of_a_polycrystal_in_km/s": 4.54, "Debye_mean_of_the_sound_speeds_in_km/s": 5.01, "highest_sound_speed_in_any_direction_in_km/s": 7.75, "lowest_sound_speed_in_any_direction_in_km/s": 4.22, "acoustic_impedance_of_a_polycrystal_in_MRayl": 43.1, "Debye_temperature_from_the_elastic_constants_in_K": 633, "least_lattice_thermal_conductivity_at_300_K_by_Cahill's_model_in_W/(m_K)": 1.3, "lattice_thermal_conductivity_at_300_K_by_Slack's_formula_in_W/(m_K)": null}, "structure": {"cell": {"a": 3.065, "c": 12.892}, "sites": [["Ti", "4f", "1/3", "2/3", 0.59], ["Ge", "2c", "1/3", "2/3", 0.25], ["C", "2a", 0, 0, 0]], "relaxed_in": "revTPSS", "starting_structure": "a calculated one from the Materials Project"}, "notes_on_the_results": {"notes": ["Sound, from the elastic constants by VASP's revTPSS: in a polycrystal 7.54 km/s lengthwise and 4.54 in shear, from a bulk modulus of 168 GPa, a shear modulus of 118 GPa and a density of 5.71 g/cm³. Its acoustic impedance is 43.1 MRayl.", "The three waves' speeds in km/s are 7.33, 4.84 and 4.45 along a; 7.41, 4.84 and 4.84 along c. Over all directions they range from 4.22 to 7.75.", "Debye temperature: 633 K, from a mean speed of 5.01 km/s, which is over the single crystal's directions and weights the slowest waves most.", "Cahill's model gives 1.30 W/(m K) at 300 K for the conductivity that its lattice would have as a glass, which is roughly the least that it could have.", "In revTPSS it is a metal, whose electrons carry and scatter heat, so Slack's estimate is left out."]}, "run_times": {"this_calculation": ["The learned potential PET-OMat, finite-difference Hessian to precondition DFT's relaxation, 4 runs (8 atoms): 10 to 11 s each on 4 vCPUs (AMD EPYC), summing to 42 s.", "VASP, revTPSS relaxation in a fixed cell for the elastic constants, 2 runs (8 atoms, 2,904 k-points): 7.6 min (3 steps) and 11 min (4 steps) on 16 vCPUs.", "VASP, revTPSS relaxation in a fixed cell for the elastic constants, 2 runs (8 atoms, 2,904 k-points, 3 steps): 39 to 43 min each on 32 vCPUs (AMD EPYC).", "Together these used 49 vCPU-hours."]}}